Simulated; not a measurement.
{"material": "amorphous Si₇₆Al₂₄ oxide", "family": "silicate glasses and oxynitrides", "design": {"base": "Si", "second": "Al", "second_percent": 24, "third": null, "third_percent": 0, "fourth": null, "fourth_percent": 0, "nitrogen": 0}, "nominal_atomic_percent": {"Al": 8.33, "O": 65.28, "Si": 26.39}, "method": "One cell of this glass, which learned potentials quenched from the melt and DFT then relaxed. One cell's values scatter about the glass's. Springs kept the hot anions from pairing. So fast a quench leaves more disorder than a real glass has, and the composition may really crystallise or unmix. VASP then calculated the cells in r²SCAN+rVV10 at one k-point, without spin. A cell counts as relaxed if no force is over 0.15 eV/Å. A learned potential proposes how the ions follow a strain or a field, and directions in which it slides are pinned. That can leave one cell's modulus a fifth too high. The moduli are Voigt's averages, an upper bound. Neighbours are counted within 1.32 times the cation's usual distance to its three nearest anions, and their means are over the cations. The mean bond length averages each kind of bond's median. The formation energy is from the elements' crystals and molecules, whose runs had their own cutoff and k-meshes, with no correction. The electrons' responses are plain r²SCAN's. The spectrum is of independent electrons on a finer mesh, with the empty bands raised by HSE06's shift. Tauc's line is fitted where α is 30,000 to 200,000 per cm, and no gap is given where it ends well below the cells' lowest transitions. The index is at 633 nm, from ε∞ in a finite field, with that spectrum's dispersion.", "check_against_measurements": {"summary": "Against measurements on dense films and bulk glasses of oxides and oxynitrides, this method's mean error, and its root-mean-square error in a change, were: density 1% low and 5% (45 cases); Young's modulus 18% low and 21% (29 cases); index 1% high and 3% (34 cases); dielectric constant κ 3% low and 37% (76 cases); Tauc gap 13% low and 23% (31 cases, and 1 with no value). Over amorphous materials of all sorts, they were 1% high and 2% for 50 bond lengths, and 1% high and 13% for 53 coordination numbers. No formation energy or thermal conductivity was compared.", "properties": {"density": {"bar": "met", "least_change_taken_as_resolved": "12%"}, "Young's modulus": {"bar": "missed, with an error in a change of 21% (23% among films), against a bar of 11% and 64% for predicting no change", "least_change_taken_as_resolved": "26%"}, "refractive index": {"bar": "missed, with an error in a change of 4.1% among films, against a bar of 3.5% and 19% for predicting no change", "least_change_taken_as_resolved": "7%"}, "dielectric constant κ": {"bar": "missed, with an error in a change of 37% (45% among films), against a bar of 15% and 90% for predicting no change", "least_change_taken_as_resolved": "57%"}, "Tauc gap": {"bar": "missed, with an error in a change of 23%, against a bar of 9% and 39% for predicting no change", "least_change_taken_as_resolved": "26%"}, "mean bond length": {"bar": "missed, with an error in a change of 2.7% among films, against a bar of 2% and 22% for predicting no change", "least_change_taken_as_resolved": "4%"}, "mean coordination number": {"bar": "missed, with an error in a change of 13% (15% among films), against a bar of 10% and 69% for predicting no change", "least_change_taken_as_resolved": "17%"}}}, "atoms_in_the_cell": {"Al": 8, "O": 64, "Si": 26}, "density_g_per_cm3": 2.236, "youngs_modulus_gpa": 69.989, "mean_coordination": 3.971, "mean_bond_length_angstrom": 1.644, "formation_energy_ev_per_atom": -2.991, "bulk_modulus_gpa": 38.215, "shear_modulus_gpa": 29.29, "failures": [], "structure_from_the_learned_potential": {"cubic_cell_side_angstrom": 11.372, "positions_angstrom": {"Al": [[9.462, 10.978, 11.067], [7.419, 7.507, 7.253], [3.171, 6.016, 6.866], [1.97, 3.734, 6.44], [9.873, 6.968, 0.767], [3.023, 7.291, 9.739], [10.401, 3.063, 2.254], [2.696, 0.914, 7.446]], "O": [[6.967, 6.0, 7.963], [2.6, 8.926, 10.146], [3.684, 11.331, 10.624], [9.563, 7.408, 10.516], [1.337, 2.134, 7.0], [10.494, 8.84, 6.047], [5.569, 0.91, 0.748], [6.909, 7.853, 10.278], [8.616, 3.559, 9.924], [8.85, 8.162, 8.16], [10.047, 1.701, 3.185], [4.147, 10.025, 8.332], [11.078, 11.164, 10.307], [6.352, 6.235, 0.902], [7.07, 1.451, 2.801], [2.352, 8.329, 1.684], [1.922, 11.134, 8.715], [9.46, 10.248, 1.299], [10.911, 10.938, 4.536], [8.356, 0.306, 4.704], [11.282, 7.448, 1.54], [7.298, 3.026, 0.723], [5.489, 6.751, 4.999], [3.822, 2.07, 8.097], [5.09, 3.088, 2.132], [3.333, 0.308, 5.977], [11.089, 6.841, 7.603], [8.776, 4.166, 7.44], [6.165, 8.605, 7.609], [4.24, 8.938, 5.891], [1.539, 6.419, 9.648], [8.971, 5.566, 1.287], [3.735, 4.26, 6.735], [3.583, 1.704, 3.804], [3.833, 10.507, 1.791], [8.298, 7.899, 1.642], [10.31, 1.822, 5.742], [1.672, 6.242, 3.114], [4.466, 6.658, 10.425], [0.004, 4.3, 2.8], [4.248, 8.363, 3.363], [6.124, 3.543, 7.828], [4.99, 8.458, 0.799], [3.671, 7.375, 7.96], [10.857, 4.794, 9.125], [11.13, 0.112, 7.54], [7.349, 5.94, 3.333], [5.624, 0.037, 4.482], [9.458, 8.952, 3.653], [1.546, 4.147, 4.879], [10.462, 2.439, 8.347], [6.997, 4.72, 5.626], [0.682, 8.609, 3.815], [8.584, 1.068, 10.935], [11.326, 9.186, 8.557], [8.58, 9.887, 10.057], [7.954, 7.202, 5.638], [5.145, 2.209, 5.818], [2.604, 3.865, 2.527], [1.616, 5.174, 7.442], [10.005, 2.968, 0.638], [3.009, 6.762, 5.341], [3.098, 1.598, 1.253], [7.268, 10.133, 2.852]], "Si": [[4.204, 7.711, 4.819], [6.992, 6.167, 4.875], [3.573, 2.602, 2.452], [4.045, 0.371, 0.771], [4.612, 8.749, 7.44], [8.424, 8.34, 9.891], [5.685, 7.297, 11.237], [4.773, 2.991, 7.173], [1.131, 7.655, 2.54], [8.639, 2.615, 11.25], [9.648, 3.783, 8.737], [9.888, 0.833, 4.502], [7.061, 0.127, 3.724], [10.766, 9.317, 4.507], [0.551, 5.841, 8.551], [6.276, 2.129, 1.569], [7.662, 6.316, 1.823], [1.452, 4.663, 3.359], [11.077, 1.652, 7.119], [3.86, 8.889, 1.885], [4.418, 0.998, 5.002], [3.144, 10.28, 9.57], [10.439, 8.293, 7.546], [7.224, 4.605, 7.241], [8.626, 9.388, 2.341], [0.23, 10.734, 8.895]]}}, "structure_relaxed_by_dft": {"cubic_cell_side_angstrom": 11.352, "positions_angstrom": {"Al": [[9.435, 10.966, 11.047], [7.405, 7.504, 7.227], [3.156, 6.01, 6.846], [1.964, 3.723, 6.443], [9.859, 6.96, 0.764], [3.024, 7.276, 9.718], [10.388, 3.044, 2.238], [2.676, 0.912, 7.442]], "O": [[6.935, 6.003, 7.938], [2.606, 8.907, 10.133], [3.686, 11.315, 10.602], [9.556, 7.394, 10.49], [1.321, 2.129, 6.995], [10.478, 8.827, 6.032], [5.575, 0.922, 0.749], [6.905, 7.843, 10.256], [8.586, 3.567, 9.917], [8.836, 8.142, 8.138], [10.008, 1.694, 3.171], [4.134, 10.019, 8.308], [11.056, 11.146, 10.311], [6.348, 6.207, 0.887], [7.047, 1.435, 2.824], [2.357, 8.317, 1.673], [1.909, 11.114, 8.71], [9.423, 10.231, 1.289], [10.9, 10.925, 4.521], [8.341, 0.282, 4.713], [11.258, 7.46, 1.537], [7.316, 3.033, 0.769], [5.489, 6.748, 4.997], [3.803, 2.065, 8.082], [5.088, 3.095, 2.142], [3.3, 0.303, 5.97], [11.074, 6.824, 7.581], [8.766, 4.189, 7.434], [6.156, 8.605, 7.58], [4.224, 8.938, 5.864], [1.535, 6.418, 9.637], [8.973, 5.543, 1.274], [3.731, 4.259, 6.73], [3.581, 1.681, 3.784], [3.844, 10.497, 1.782], [8.287, 7.871, 1.636], [10.281, 1.821, 5.735], [1.658, 6.235, 3.104], [4.466, 6.638, 10.394], [11.348, 4.279, 2.805], [4.264, 8.344, 3.341], [6.122, 3.526, 7.82], [4.995, 8.442, 0.786], [3.664, 7.371, 7.935], [10.833, 4.794, 9.127], [11.093, 0.11, 7.542], [7.336, 5.912, 3.318], [5.606, 0.01, 4.501], [9.447, 8.934, 3.64], [1.545, 4.15, 4.885], [10.427, 2.44, 8.34], [6.983, 4.702, 5.614], [0.698, 8.604, 3.811], [8.55, 1.071, 10.908], [11.31, 9.166, 8.547], [8.578, 9.875, 10.017], [7.954, 7.179, 5.62], [5.125, 2.202, 5.804], [2.601, 3.864, 2.535], [1.612, 5.163, 7.437], [10.017, 2.949, 0.618], [3.002, 6.753, 5.321], [3.098, 1.611, 1.236], [7.241, 10.094, 2.859]], "Si": [[4.2, 7.701, 4.8], [6.984, 6.147, 4.86], [3.568, 2.602, 2.448], [4.05, 0.383, 0.764], [4.6, 8.745, 7.412], [8.417, 8.326, 9.863], [5.683, 7.276, 11.207], [4.765, 2.985, 7.165], [1.134, 7.652, 2.532], [8.629, 2.615, 11.236], [9.625, 3.788, 8.735], [9.865, 0.831, 4.496], [7.039, 0.105, 3.739], [10.755, 9.304, 4.495], [0.549, 5.831, 8.544], [6.276, 2.132, 1.589], [7.656, 6.282, 1.809], [1.444, 4.658, 3.363], [11.044, 1.65, 7.115], [3.865, 8.879, 1.87], [4.396, 0.982, 4.999], [3.139, 10.264, 9.555], [10.424, 8.277, 7.53], [7.207, 4.6, 7.231], [8.603, 9.364, 2.335], [0.224, 10.714, 8.895]]}}, "run_times": ["melt and quench on the learned potential PET-MAD-S 1.6, 6 runs (98 atoms): 2,923 to 3,448 s each on 4 vCPUs (Intel Xeon).", "r²SCAN+rVV10 relaxation in VASP, 6 runs (98 atoms): 267 to 419 s each on 16 vCPUs (AMD EPYC, Intel Xeon).", "r²SCAN response to a field in VASP, 4 runs (98 atoms): 733 to 1,367 s each on 16 vCPUs (AMD EPYC, Intel Xeon).", "r²SCAN+rVV10 force constants in VASP, 4 runs (98 atoms): 367 to 685 s each on 16 vCPUs (AMD EPYC, Intel Xeon).", "r²SCAN+rVV10 elastic constants in VASP, 6 runs (98 atoms): 720 to 1,055 s each on 16 vCPUs (AMD EPYC, Intel Xeon).", "HSE06 levels in VASP, 4 runs (98 atoms): 103 to 165 s each on 16 vCPUs (AMD EPYC, Intel Xeon).", "r²SCAN optical spectrum in VASP, 4 runs (98 atoms): 388 to 696 s each on 16 vCPUs (AMD EPYC, Intel Xeon).", "r²SCAN response to a field in VASP (again, by damped steps, as the Born charges had missed their sum rule), 3 runs (98 atoms): 892 to 2,773 s each on 16 vCPUs (AMD EPYC, Intel Xeon)."]}